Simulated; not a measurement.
{"material": "amorphous SiO₂/largely crystalline HfO₂ with an oxide layer of 75% Pa and 25% B", "family": "dipole layers between amorphous silica and largely crystalline hafnia", "design": {"dopant": "B", "codopant": "Pa", "share": 75}, "added_cations_1e14_per_cm2": {"B": 1.81, "Pa": 5.44}, "method": "Learned potentials made this structure. NEP89 quenched the two films, and PET-MAD relaxed them, and then, with every mass set to 25 u, melted the middle of the stack at 5000 K, held it at 3200 K for 4.5 ps, cooled it to 1400 K in 9 ps and then to 100 K, and relaxed it. r²SCAN at 500 eV (PAW, Γ point, dipole correction) then relaxed it for up to 12 steps, towards 0.12 eV/Å. Atoms tagged 0 stayed where the potentials put them, and those tagged 2 moved as one body. The undoped stacks' and crystalline oxides' values were calculated beforehand in the DFT code, with the same PAW files. A threshold shift is the vacuum step of a blank, which is the same stack with a layer of HfO₂, less this stack's.", "check_against_measurements": "This method missed its check: for six elements, differences between mean shifts were 0.32 V off, where 0.25 was allowed and predicting no change gives 0.44. That supports a large change's direction, and not its size. The other quantities are unchecked. No measured shift was compared for B. No measured shift was compared for Pa.", "limits": "There is no silicon channel, gate metal or fixed charge, and the layer was put at the interface by hand. The potentials have no explicit long-range electrostatics. PET-MAD's energies favour large dipoles more than r²SCAN's do, so it probably exaggerates differences between layers. The slab's free faces can set its gap. The melt's height is fixed by an assumed volume for each oxide, which the added thickness mostly repeats.", "note": "This is one small glass. Its step scatters from glass to glass by 0.6 to 1.2 V, depending on the layer, so only the mean of many is a prediction. A state's shares are as the DFT code divides it among the atoms, and another division would give other shares.", "zero_of_the_shifts": "The blank only adds HfO₂ to HfO₂, which should shift nothing, yet its vacuum step lies 0.26 ± 0.05 V from that of the stack with no layer, for an unknown cause. So the zero of these shifts is unsure by about that much, and those from the blank were mostly more negative than the measured ones. This layer's mean shift is negative from the blank and positive from the stack with no layer, so the calculation doesn't show which way it moves a threshold.", "threshold_shift_of_all_cells_V": {"mean": -0.244, "standard_error": 0.064, "cells": 126, "mean_from_the_stack_with_no_layer": 0.022}, "r2SCAN": {"vacuum_step_hafnia_less_silica_eV": -1.73, "slab_gap_eV": 2.435, "highest_filled_state_shares": {"Si": 0.01, "O": 0.88, "Hf": 0.01, "Pa": 0.1, "B": 0.0}, "lowest_empty_state_shares": {"Si": 0.0, "O": 0.08, "Hf": 0.0, "Pa": 0.92, "B": 0.0}, "threshold_shift_V": 0.221, "largest_force_left_eV_per_angstrom": 0.069, "dopants": {"B": {"effective_coordination_number": 2.95, "oxygen_bond_angstrom": 1.374, "share_of_its_oxygens_on_Si": 0.0, "share_of_its_oxygens_on_Hf": 0.83}, "Pa": {"effective_coordination_number": 5.17, "oxygen_bond_angstrom": 2.149, "share_of_its_oxygens_on_Si": 0.39, "share_of_its_oxygens_on_Hf": 0.61}}, "Si_O_Si_bridges": 41, "oxygens_on_one_Si": 14, "O_O_bonds": 0}, "structure_from_the_learned_potentials": {"cell_angstrom": [10.5, 10.5, 30.0], "elements": "Si O O O O O O Si O Si O O Si O Si Si O O O O O O O Si O Si Si Si O Si O O Si O Si O O O Si Si O O O O O O Si Si O O O O O O Si Si O O O O O Si Si O O O O Si O Si O Si O Hf Hf O Hf Hf Hf O O Hf Hf O O Hf Hf O Hf O O O O O O O Hf O Hf Hf O O O Hf O O O O O O Hf O O Hf O O O Hf O O O Hf O O O Hf O Hf O O O O O O O Hf Hf O Hf Hf O O O O O O O O O O O O Pa O B B O O O O O Pa O O Pa Pa Pa Pa O O", "tags": "00010101010100010110011010101001110000010110100111100011001011001011111012222121222122121121212221111221221122111111122222211221112121211221211111111111111111111111111111", "positions_angstrom": [[4.192, 7.309, 6.527], [10.113, 2.678, 7.203], [5.676, 0.878, 5.405], [4.484, 4.381, 12.29], [7.445, 2.252, 6.91], [2.371, 5.548, 10.967], [2.158, 2.069, 6.681], [7.9, 9.578, 12.707], [2.629, 6.923, 6.299], [0.237, 2.822, 12.149], [1.363, 6.406, 8.627], [4.035, 6.821, 12.598], [7.486, 5.762, 8.861], [6.693, 7.176, 8.748], [5.198, 10.013, 6.224], [7.74, 0.412, 9.843], [8.448, 8.192, 6.66], [7.675, 5.144, 10.307], [9.87, 1.644, 12.861], [10.499, 6.681, 6.26], [5.989, 3.708, 5.537], [3.954, 2.72, 10.336], [2.54, 8.119, 10.596], [3.377, 1.341, 7.477], [7.244, 4.308, 12.676], [1.363, 6.176, 7.0], [9.154, 1.31, 14.267], [5.959, 2.256, 6.287], [4.077, 0.399, 11.383], [1.162, 3.162, 7.363], [6.44, 9.789, 7.245], [8.923, 6.093, 12.459], [1.622, 6.838, 10.199], [7.903, 0.031, 11.399], [8.837, 1.728, 7.508], [5.156, 6.067, 6.167], [8.263, 9.516, 9.063], [6.666, 4.734, 7.907], [5.213, 7.354, 9.365], [8.428, 4.791, 11.682], [4.788, 8.552, 5.621], [8.316, 2.62, 14.754], [4.819, 5.964, 10.134], [4.737, 2.256, 7.387], [6.177, 0.972, 9.756], [1.644, 3.34, 8.919], [6.424, 5.077, 6.313], [5.035, 1.55, 10.78], [5.85, 2.2, 12.034], [5.588, 3.395, 14.4], [9.6, 3.726, 11.379], [8.926, 6.031, 8.178], [8.643, 1.626, 9.115], [3.774, 10.405, 6.893], [5.817, 3.618, 12.796], [10.028, 7.258, 12.332], [4.245, 7.67, 8.124], [7.83, 5.786, 5.812], [5.276, 8.526, 10.47], [1.404, 4.589, 6.676], [1.95, 1.173, 13.724], [2.88, 8.466, 15.512], [8.938, 6.659, 6.667], [8.978, 0.225, 6.895], [0.95, 3.82, 13.194], [2.813, 1.052, 8.974], [0.149, 7.115, 10.838], [2.409, 2.329, 9.925], [1.36, 2.176, 11.146], [3.926, 5.667, 11.46], [9.209, 8.638, 12.594], [8.029, 9.513, 7.453], [9.767, 4.499, 18.984], [9.676, 1.519, 24.168], [4.428, 9.352, 23.067], [0.929, 7.913, 24.592], [6.177, 1.517, 24.169], [8.28, 3.062, 19.426], [9.676, 6.768, 24.167], [0.799, 6.954, 20.24], [2.678, 8.236, 22.775], [7.926, 9.355, 23.071], [2.677, 6.765, 24.164], [0.992, 4.438, 20.934], [0.923, 5.473, 24.534], [0.927, 4.102, 23.066], [9.696, 5.759, 20.531], [7.922, 5.475, 24.541], [0.979, 3.223, 19.044], [10.11, 0.724, 15.381], [7.928, 2.667, 24.594], [7.719, 1.217, 19.831], [6.177, 2.988, 22.779], [7.951, 6.63, 19.975], [7.928, 7.917, 24.595], [4.426, 7.914, 24.593], [7.925, 4.105, 23.069], [10.066, 2.038, 19.98], [7.808, 7.616, 18.018], [6.144, 0.084, 20.396], [6.327, 9.026, 18.982], [2.677, 2.985, 22.774], [4.425, 2.664, 24.593], [1.094, 0.833, 16.628], [7.922, 0.226, 24.543], [9.665, 0.266, 22.584], [5.124, 2.841, 17.156], [0.79, 2.684, 17.214], [0.929, 2.664, 24.592], [2.672, 0.261, 22.582], [2.673, 5.712, 20.373], [7.884, 9.602, 21.06], [4.383, 4.317, 20.908], [4.352, 2.895, 19.332], [2.829, 9.496, 18.895], [0.927, 9.812, 20.869], [3.024, 1.138, 16.269], [0.927, 9.352, 23.067], [9.675, 8.24, 22.779], [6.172, 0.265, 22.583], [0.923, 0.223, 24.536], [4.427, 4.103, 23.066], [2.673, 5.511, 22.582], [2.467, 1.846, 19.421], [4.425, 9.459, 20.903], [6.177, 6.765, 24.168], [6.171, 5.514, 22.581], [6.184, 5.552, 20.331], [0.361, 0.022, 18.337], [8.064, 5.644, 16.683], [4.427, 0.222, 24.539], [2.851, 3.94, 15.167], [6.178, 8.238, 22.78], [2.784, 4.309, 18.94], [9.664, 5.515, 22.582], [6.124, 9.703, 15.171], [9.531, 0.041, 20.273], [9.676, 2.99, 22.779], [2.677, 1.516, 24.166], [2.838, 0.238, 20.512], [4.426, 5.472, 24.538], [6.284, 3.848, 19.231], [5.215, 0.984, 18.519], [8.009, 4.331, 21.01], [2.652, 6.941, 18.536], [2.655, 6.867, 15.685], [4.586, 1.522, 20.802], [8.189, 2.771, 17.452], [1.669, 9.149, 16.425], [4.399, 8.807, 16.15], [6.521, 8.869, 13.215], [8.014, 0.116, 14.013], [0.874, 8.399, 18.455], [7.206, 8.545, 16.405], [5.485, 1.485, 17.283], [9.436, 5.894, 16.576], [0.66, 6.964, 13.438], [6.213, 0.957, 16.257], [4.472, 6.785, 20.432], [9.257, 8.835, 19.024], [4.764, 0.188, 14.034], [3.972, 8.921, 12.14], [5.972, 6.498, 18.343], [10.31, 5.241, 15.814], [1.604, 5.373, 14.533], [4.494, 8.067, 18.581], [3.522, 1.917, 14.389], [7.048, 3.582, 16.073], [2.803, 8.882, 13.957], [9.79, 6.999, 17.381]]}, "structure_after_r2SCAN": {"cell_angstrom": [10.5, 10.5, 30.0], "elements": "Si O O O O O O Si O Si O O Si O Si Si O O O O O O O Si O Si Si Si O Si O O Si O Si O O O Si Si O O O O O O Si Si O O O O O O Si Si O O O O O Si Si O O O O Si O Si O Si O Hf Hf O Hf Hf Hf O O Hf Hf O O Hf Hf O Hf O O O O O O O Hf O Hf Hf O O O Hf O O O O O O Hf O O Hf O O O Hf O O O Hf O O O Hf O Hf O O O O O O O Hf Hf O Hf Hf O O O O O O O O O O O O Pa O B B O O O O O Pa O O Pa Pa Pa Pa O O", "tags": "00010101010100010110011010101001110000010110100111100011001011001011111012222121222122121121212221111221221122111111122222211221112121211221211111111111111111111111111111", "positions_angstrom": [[4.192, 7.309, 6.527], [10.113, 2.678, 7.203], [5.676, 0.878, 5.405], [4.616, 4.407, 12.269], [7.445, 2.252, 6.91], [2.438, 5.469, 10.954], [2.158, 2.069, 6.681], [8.08, 9.481, 12.661], [2.629, 6.923, 6.299], [0.305, 2.727, 12.136], [1.363, 6.406, 8.627], [4.079, 6.797, 12.568], [7.486, 5.762, 8.861], [6.693, 7.176, 8.748], [5.198, 10.013, 6.224], [7.783, 0.406, 9.867], [8.448, 8.192, 6.66], [7.758, 5.154, 10.299], [10.089, 1.501, 12.925], [10.499, 6.681, 6.26], [5.989, 3.708, 5.537], [3.992, 2.713, 10.341], [2.576, 8.036, 10.619], [3.377, 1.341, 7.477], [7.355, 4.103, 12.54], [1.363, 6.176, 7.0], [9.296, 1.192, 14.302], [5.959, 2.256, 6.287], [4.009, 0.362, 11.369], [1.162, 3.162, 7.363], [6.44, 9.789, 7.245], [9.029, 5.929, 12.506], [1.665, 6.762, 10.195], [8.06, -0.005, 11.404], [8.837, 1.728, 7.508], [5.156, 6.067, 6.167], [8.263, 9.516, 9.063], [6.666, 4.734, 7.907], [5.213, 7.354, 9.365], [8.534, 4.687, 11.619], [4.788, 8.552, 5.621], [8.454, 2.551, 14.669], [4.855, 5.943, 10.098], [4.737, 2.256, 7.387], [6.22, 0.984, 9.905], [1.644, 3.34, 8.919], [6.424, 5.077, 6.313], [5.007, 1.519, 10.864], [5.684, 2.097, 12.25], [5.826, 3.516, 14.446], [9.658, 3.57, 11.319], [8.926, 6.031, 8.178], [8.643, 1.626, 9.115], [3.774, 10.405, 6.893], [5.889, 3.598, 12.815], [10.132, 7.104, 12.358], [4.245, 7.67, 8.124], [7.83, 5.786, 5.812], [5.292, 8.516, 10.479], [1.404, 4.589, 6.676], [2.146, 1.161, 14.461], [3.128, 8.279, 15.448], [8.938, 6.659, 6.667], [8.978, 0.225, 6.895], [0.98, 3.776, 13.15], [2.813, 1.052, 8.974], [0.195, 6.968, 10.848], [2.442, 2.332, 9.914], [1.443, 2.093, 11.16], [3.994, 5.646, 11.432], [9.372, 8.524, 12.572], [8.029, 9.513, 7.453], [10.225, 4.392, 18.833], [10.161, 1.416, 24.05], [4.914, 9.25, 22.949], [1.415, 7.811, 24.473], [6.662, 1.414, 24.05], [8.736, 2.976, 19.265], [10.161, 6.666, 24.049], [1.254, 6.836, 20.154], [3.163, 8.133, 22.656], [8.411, 9.252, 22.952], [3.163, 6.662, 24.046], [1.458, 4.327, 20.81], [1.409, 5.37, 24.415], [1.412, 3.999, 22.947], [10.168, 5.629, 20.414], [8.407, 5.372, 24.422], [1.448, 3.119, 18.904], [10.139, 0.629, 15.512], [8.414, 2.565, 24.476], [8.196, 1.143, 19.717], [6.663, 2.885, 22.66], [8.426, 6.531, 19.883], [8.414, 7.814, 24.476], [4.912, 7.811, 24.475], [8.411, 4.002, 22.95], [10.518, 1.975, 19.85], [8.23, 7.583, 17.972], [6.639, 0.007, 20.298], [6.807, 8.95, 18.902], [3.163, 2.882, 22.655], [4.91, 2.562, 24.474], [1.432, 0.718, 16.383], [8.408, 0.123, 24.424], [10.15, 0.163, 22.465], [5.485, 2.745, 17.052], [1.201, 2.529, 17.103], [1.415, 2.561, 24.474], [3.158, 0.158, 22.464], [3.119, 5.625, 20.256], [8.363, 9.531, 20.954], [4.863, 4.211, 20.796], [4.803, 2.808, 19.255], [3.293, 9.419, 18.787], [1.402, 9.698, 20.738], [3.508, 0.979, 16.573], [1.413, 9.249, 22.948], [10.161, 8.137, 22.661], [6.658, 0.162, 22.464], [1.409, 0.12, 24.417], [4.912, 4.0, 22.947], [3.159, 5.408, 22.463], [2.921, 1.797, 19.404], [4.914, 9.356, 20.76], [6.663, 6.663, 24.049], [6.656, 5.411, 22.463], [6.646, 5.468, 20.22], [0.815, -0.07, 18.254], [8.459, 5.584, 16.656], [4.913, 0.12, 24.42], [3.145, 3.758, 14.963], [6.664, 8.136, 22.661], [3.247, 4.236, 18.81], [10.15, 5.412, 22.464], [6.356, 9.478, 15.08], [10.002, -0.002, 20.18], [10.162, 2.887, 22.661], [3.163, 1.413, 24.047], [3.317, 0.147, 20.398], [4.912, 5.369, 24.419], [6.739, 3.797, 19.069], [5.724, 0.904, 18.443], [8.479, 4.207, 20.876], [3.129, 6.912, 18.493], [2.885, 6.684, 15.575], [5.059, 1.426, 20.709], [8.464, 2.669, 17.291], [1.989, 9.02, 16.381], [4.666, 8.563, 16.042], [6.725, 8.723, 13.15], [8.178, -0.005, 13.984], [1.285, 8.369, 18.426], [7.493, 8.431, 16.335], [5.82, 1.372, 17.182], [9.84, 5.828, 16.57], [0.795, 6.826, 13.437], [6.316, 0.812, 16.043], [4.928, 6.679, 20.348], [9.704, 8.773, 18.958], [4.877, -0.076, 13.974], [3.997, 8.899, 12.124], [6.416, 6.461, 18.293], [10.678, 5.13, 15.804], [1.849, 5.224, 14.412], [4.936, 8.009, 18.555], [4.018, 1.736, 14.767], [7.364, 3.646, 16.022], [2.899, 8.774, 13.935], [10.206, 6.941, 17.336]]}, "run_times": ["melt and quench of 2 cells with the learned potential PET-MAD, 64 runs (170 atoms): 2,174 to 5,826 s each on 4 vCPUs (AMD EPYC, Intel Xeon).", "r²SCAN relaxation, 128 runs (170 atoms): 224 to 2,794 s each on 16 vCPUs (AMD EPYC, Intel Xeon).", "HSE06 single point, 4 runs (170 atoms): 547 to 1,471 s each on 16 vCPUs (AMD EPYC, Intel Xeon)."]}